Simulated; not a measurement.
{"formula": "Rb4Y3SbS8", "space_group": "R-3m", "property": "effective masses", "method": {"name": "r²SCAN+rVV10 without spin–orbit coupling or phonons, as the bare bands' conductivity masses, averaged over each edge's carriers at 300 K", "program": "The DFT code and BoltzTraP2 26.3.1", "known_error": "In our tests against HSE06 with spin–orbit coupling, r²SCAN's mean masses were 8% off for the electrons of 12 semiconductors and 13% off for the holes of nine, which were mostly too light."}, "notes": ["A carrier's mass is the harmonic mean over directions.", "The distance to the next band is the least at one k-point, among the states within 0.1 eV of the edge.", "The calculated cell is nearly 4 copies of a smaller one. That folds the bands, so the next band can be the same one, brought from another wavevector.", "The remaining notes are on the crystal's structure and ground state.", "The gap in r²SCAN+rVV10 is typically 20 to 30% too narrow, by our tests."], "structure": {"cell": {"a": 8.11, "c": 22.768}, "sites": [["Rb", "3a", 0, 0, 0], ["Rb", "9e", 0.5, 0, 0], ["Y", "9d", 0.5, 0, 0.5], ["Sb", "3b", 0, 0, 0.5], ["S", "6c", 0, 0, 0.2314], ["S", "18h", 0.1659, 0.8341, 0.1019]], "relaxed_in": "r²SCAN+rVV10", "starting_structure": "a calculated one from the Alexandria database"}, "values": {"electron_mass_mₑ": 0.68, "electron_masses_by_direction_mₑ": {"in the ab plane": 0.66, "along c": 0.73}, "electron_density_of_states_mass_mₑ": 1.1, "effective_density_of_conduction_states_at_300_K_per_cm3": 2.9e+19, "distance_to_the_next_conduction_band_eV": 0.0, "hole_mass_mₑ": 1.2, "hole_masses_by_direction_mₑ": {"in the ab plane": 0.86, "along c": 11}, "hole_density_of_states_mass_mₑ": 5.1, "effective_density_of_valence_states_at_300_K_per_cm3": 2.9e+20, "distance_to_the_next_valence_band_eV": 0.92}, "ground_state": {"method": "r²SCAN+rVV10", "program": "dft", "energy_above_hull_meV_per_atom": 17, "magnetic_order": "none"}, "notes_on_the_results": {"notes": ["Two bands meet at the conduction bottom, to within 5 meV."]}, "run_times": {"this_property": ["r²SCAN+rVV10 single point with band energies, 6 runs (16 atoms, 25 k-points): from 4 s (bands at 19 k-points) to 50 s (bands at 246 k-points) on 16 vCPUs (Intel Xeon), summing to 2.4 min.", "BoltzTraP2, band interpolation and Boltzmann transport (16 atoms, 5 bands, 441 irreducible k-points): 13 s on 4 vCPUs (AMD EPYC).", "Together these used 39 vCPU-minutes."]}}